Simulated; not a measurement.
{"formula": "NaI", "space_group": "Fm-3m", "property": "a first look at the phonon spectrum and its stability", "method": {"name": "harmonic phonons in a learned potential, starting from the crystal as relaxed in r²SCAN+rVV10", "program": "the learned potential PET-OMat", "settings": {"potential": "PET-OMat"}, "run_in": "PET-OMat", "by_quantity": ["standard entropy: PET-OMat, harmonic, on a structure that the potential relaxed and DFT didn't, at 298 K", "heat capacity: PET-OMat, harmonic, at constant volume, on a structure that the potential relaxed and DFT didn't, at 298 K", "highest phonon at Γ without LO–TO splitting: PET-OMat, harmonic, on a structure that the potential relaxed and DFT didn't"], "in_general": "The potential, and not DFT, relaxes the crystal. Force constants come from moving each atom in a supercell. A potential has no electric fields or spins, so the LO–TO splitting is missing. In PET-MAD, 14 of 217 non-magnetic crystals known at room temperature have imaginary modes, and nine in ten of the stable ones' entropies lie within 8% of measured ones (CRC Handbook; Robie and Hemingway, 1995). The potential gives the forces, and no DFT is run. Our own scripts relax the crystal, and find the force constants and frequencies at the calculated wavevectors. phonopy interpolates, and the scripts sum over its modes."}, "notes": ["Dispersion: every mode's frequency in cm⁻¹ along three lines from Γ, in the reciprocal axes of the conventional cell, up to the wave that doubles the primitive cell. A point with * is interpolated."], "values": {"has_no_imaginary_phonon_by_a_learned_potential": true, "lowest_optical_phonon_at_Γ_(negative_if_imaginary)_by_a_learned_potential_in_cm⁻¹": 101, "highest_phonon_at_Γ_without_the_LO_shift_by_a_learned_potential_in_cm⁻¹": 101, "lowest_phonon_among_the_waves_that_double_the_cell_(negative_if_imaginary)_by_a_learned_potential_in_cm⁻¹": 39, "most_imaginary_phonon_(negative_or_0_if_there_is_none)_by_a_learned_potential_in_cm⁻¹": 0, "top_of_the_phonon_spectrum_by_a_learned_potential_in_cm⁻¹": 162, "mean_phonon_frequency_by_a_learned_potential_in_cm⁻¹": 82, "ratio_of_the_lowest_phonon_gap's_upper_edge_to_its_lower_(1_if_there_is_no_gap)_by_a_learned_potential": 1.35, "zero-point_energy_by_a_learned_potential_in_meV_per_atom": 15.2, "vibrational_entropy_at_298_K_by_a_learned_potential_in_J/(K·mol_of_atoms)": 51.0, "harmonic_heat_capacity_at_298_K_by_a_learned_potential_in_J/(K·mol_of_atoms)": 24.6}, "structure": {"cell": {"a": 6.397}, "sites": [["Na", "4a", 0, 0, 0], ["I", "4b", 0.5, 0.5, 0.5]], "relaxed_in": "r²SCAN+rVV10", "starting_structure": "a measured one from the Crystallography Open Database"}, "notes_on_the_results": {"notes": ["Harmonic phonons in the learned potential PET-OMat, which learned PBE, from moving each atom in a supercell at least 22 Å across. The potential itself relaxed the crystal, to 35.03 Å³ per atom, and every value here is for that structure, which DFT didn't relax. The potential has no electric fields, so a polar insulator's LO–TO splitting is missing, and the top of its spectrum may be too low.", "Stability: no mode is imaginary at the wavevectors that were calculated, and the interpolation finds none between them, though it can miss a weak instability to a uniform strain.", "At Γ the optical modes are at 101 (×3) cm⁻¹. The whole spectrum's top is 162 cm⁻¹.", "On the zone's boundary, where a wave doubles the cell, the lowest mode at each point is 39 cm⁻¹ at X and 45 cm⁻¹ at L. The softest has 85% of its kinetic energy on I and 15% on Na, and moves the atoms mostly across the wavevector.", "Branches, with each element's share of their kinetic energy: 3 from 0 to 74 cm⁻¹ (92% I); 3 from 99 to 162 cm⁻¹ (92% Na). The gap between them is 25 cm⁻¹ wide, and the frequency of its upper edge is 1.35 times that of its lower edge.", "The mean frequency is 82 cm⁻¹. By element it is 109 for Na and 54 for I. At 298 K the root-mean-square displacement along one axis is 0.198 Å for Na and 0.167 Å for I.", "The zero-point energy is 15.2 meV per atom, and the vibrational free energy, with it, is −79 meV per atom at 298 K, −269 at 600 K and −581 at 1000 K. At 298 K the entropy is 51.0 and the heat capacity at constant volume 24.6 J/(K·mol of atoms), which is 98% of 3R. These leave out anharmonicity, thermal expansion and any part of the electrons or spins.", "Along (ζ, 0, 0), ζ = 0: 0 (×3), 101 (×3); ζ = 1/4*: 20 (×2), 34, 104 (×2), 135; ζ = 1/2: 30 (×2), 62, 103 (×2), 132; ζ = 3/4*: 37 (×2), 68, 103 (×2), 113; ζ = 1: 39 (×2), 61, 105 (×2), 110.", "Along (ζ, ζ, 0), ζ = 0: as above; ζ = 1/4: 25, 29, 45, 100, 103, 156; ζ = 1/2: 44, 46, 67, 99, 106, 142; ζ = 3/4: 45, 56, 58, 102, 109, 118; ζ = 1: 39 (×2), 61, 105 (×2), 110.", "Along (ζ, ζ, ζ), ζ = 0: as above; ζ = 1/8*: 19 (×2), 29, 102 (×2), 136; ζ = 1/4*: 33 (×2), 51, 102 (×2), 162; ζ = 3/8*: 42 (×2), 69, 101 (×2), 160; ζ = 1/2: 45 (×2), 74, 100 (×2), 161."]}, "run_times": {"this_calculation": ["The learned potential PET-OMat, relaxation, and finite-displacement phonons in a supercell (256 atoms, 12 displacements): 20 s on 4 vCPUs (AMD EPYC).", "phonopy, phonon spectrum and thermal properties from given force constants (2 atoms): 1 s on 4 vCPUs (AMD EPYC).", "phonopy, phonon dispersion from given force constants (2 atoms): 1 s on 4 vCPUs (AMD EPYC).", "Together these used 88 vCPU-seconds."]}}